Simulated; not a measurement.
{"formula": "Ba2GeTe2Se2", "space_group": "P2_1/m", "property": "point defect", "of": {"defect": "Se vacancy"}, "method": {"name": "DD-RSH-CAM supercell at one k-point, with the atoms held where r²SCAN+rVV10 left them after a search in PBEsol, and corrected for its size", "program": "VASP 6.6.1, with our DFT code for the band gap and the permittivities, and pydefect 0.10.1 for the correction", "known_error": "Seven anion vacancies' levels were 0.2 eV from measured ones on average."}, "notes": ["Charges from +2 to 0 were calculated, in a supercell of 56 atoms whose images lie 12.3 Å apart. There, at one mean-value k-point, away from Γ, VASP relaxed six defect structures with PBEsol, and then, with r²SCAN+rVV10, the best at each charge that the defect held. A relaxation stops, often at its first step in the second functional, once it is predicted to gain under 4 meV more in the first or 8 meV in the second, and that gain is counted. One that runs out of steps may have up to 50 meV left. The size correction (after Kumagai and Oba) uses a static permittivity of 11.3 to 14.1 by axis.", "Only the nearest neighbours are listed, so longer bonds may be left out.", "The remaining notes are on the crystal's structure and ground state.", "Without spin–orbit coupling, a narrow gap in r²SCAN+rVV10 of a compound of Sb, Te, Hg or Tl can be too wide as well as too narrow.", "With spin–orbit coupling a gap in r²SCAN+rVV10 is usually too narrow, so it needn't be nearer the real one than the gap without."], "caution": "Some of these results are doubtful; see the notes after them.", "structure": {"cell": {"a": 7.429, "b": 7.211, "c": 9.296, "beta": 108.36}, "sites": [["Ba", "2e", 0.219, 0.25, 0.0546], ["Ba", "2e", 0.2292, 0.25, 0.5568], ["Ge", "2e", 0.7856, 0.25, 0.1989], ["Te", "2e", 0.6062, 0.25, 0.3955], ["Te", "2e", 0.6144, 0.25, 0.9112], ["Se", "4f", 0.0039, 0.0041, 0.7458]], "relaxed_in": "r²SCAN+rVV10", "starting_structure": "a calculated one from the Materials Project"}, "values": {"host_band_gap_eV": 1.93, "stable_charges": [2, 0], "further_charges_may_be_stable": true, "transition_levels": [{"charges": "+2/0", "above_valence_band_eV": 0.68, "below_conduction_band_eV": 1.25}]}, "ground_state": {"method": "r²SCAN+rVV10", "program": "our DFT code", "energy_above_hull_meV_per_atom": 0, "magnetic_order": "none"}, "notes_on_the_results": {"notes": ["VASP then ran DD-RSH-CAM on three of the defect's structures and on the perfect cell, with the atoms held. Those are the states that were stable in r²SCAN or might become so, and the hybrid hasn't tested any other charge. The valence-band top is the perfect cell's highest level, moved by r²SCAN's step from its k-point to the true top, and the gap of 1.9 eV is DD-RSH-CAM's by our DFT code. These values leave out spin–orbit coupling, which narrows the ground state's gap by 0.11 eV. DD-RSH-CAM's share of exact exchange falls from 100% at short range to 16% at long range, which is the inverse of the crystal's electronic permittivity, and is half way between at 0.4 Å.", "As the Fermi level rises through the gap, the defect's charge goes from +2 to 0. (+2/0) lies 0.68 eV above the valence-band top and 1.25 eV below the conduction-band bottom. It takes more than one electron at once (negative U), and there the charge +1 lies 0.27 eV higher. No negative state was found to be stable in the gap.", "Counting from the valence-band top, the study from r²SCAN+rVV10's energies, in HSE06's gap of 1.6 eV, has (+2/0) at 0.30 eV. That puts (+2/0) 1.26 eV below HSE06's conduction-band bottom.", "At a charge of +2, one Ge atom nearby moves 1.2 Å away from the site, and then has 1 Se at 2.34 Å and 3 Te at 2.54 to 2.81 Å. At a charge of 0, its nearest Ge (at first 2.36 Å away) moves about 0.55 Å inwards.", "No run was made at a negative charge, since the search stops where PBEsol shows no level of the defect's own for more electrons, so such a state isn't ruled out."]}, "run_times": {"this_property": ["Our DFT code, r²SCAN DFPT permittivity and Born charges with their ground state (14 atoms, 60 k-points, further k-points of its own for the field's response): 3.7 min on 16 vCPUs (AMD EPYC).", "Our DFT code, RPA@r²SCAN dielectric matrix at one q-point with its ground state (14 atoms, 2 k-points, 1,972 empty bands, 150 eV screening cutoff): 1.8 min on 16 vCPUs (AMD EPYC).", "Our DFT code, DD-RSH-CAM single point (14 atoms, 36 k-points): 2.9 min on 32 vCPUs (AMD EPYC).", "Our DFT code, DD-RSH-CAM's screened stand-in single point with band energies (14 atoms, 36 k-points, bands at 3 k-points): 3.7 min on 32 vCPUs (AMD EPYC).", "Our DFT code, r²SCAN single point (14 atoms, 24 k-points): 16 s on 4 vCPUs (AMD EPYC).", "Our DFT code, r²SCAN single point (14 atoms, 90 k-points): 15 s on 16 vCPUs (AMD EPYC).", "Our DFT code, r²SCAN single point with band energies (14 atoms, 24 k-points, bands at 75 k-points): 16 s on 16 vCPUs (AMD EPYC).", "Our DFT code, r²SCAN single point with band energies (14 atoms, 24 k-points, bands at 22 k-points): 26 s on 4 vCPUs (AMD EPYC).", "Our DFT code, HSE06 single point with band energies (14 atoms, 36 k-points, bands at 3 k-points): 3.2 min on 32 vCPUs (AMD EPYC).", "Our DFT code, r²SCAN single point with band energies (14 atoms, 40 k-points, bands at 4 k-points): 19 s on 4 vCPUs (AMD EPYC).", "Our DFT code, r²SCAN DFPT Γ-point phonons, permittivity and Born charges with their ground state (14 atoms, 60 k-points, further k-points of its own for the field's response): 3.7 min on 16 vCPUs (AMD EPYC).", "pydefect, finite-size charge corrections, 8 runs: 1 to 4 s each on 4 vCPUs, summing to 21 s.", "Its runs, timed or not, include those on the perfect crystal, and the semilocal search for the defect's structures."]}}